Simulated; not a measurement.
{"formula": "NaAc4Co3O12", "space_group": "Im-3", "property": "electric field gradients and quadrupole couplings", "method": {"name": "r²SCAN+U (U = 2.3 eV on Co)", "program": "dft", "known_error": "In our tests on 74 crystals, none a known magnet or with a U, 83 quadrupole couplings lay typically 10% from the measured ones, but small ones can be far off, and in four salts with nearly degenerate d orbitals Fe's Mössbauer splittings were mostly 1.6 to 3 times too large."}, "notes": ["The gradients are for atoms at rest. Vzz is the tensor's principal value of largest size. A coupling is the size of eQVzz/h, for the isotope's tabulated quadrupole moment Q (Stone, IAEA, INDC(NDS)-0833, 2021). A site's number counts its element's sites in the structure's order.", "We haven't compared a gradient at Ac with measurement, so the known error doesn't cover it.", "The gradients are those of the magnetic state, whose order, uneven filling of the orbitals or slight distortion can give a site a gradient or an asymmetry that the structure's symmetry forbids. Where it makes a site's atoms differ, the largest is given. An NQR line leaves out the hyperfine field of that order, which would split it.", "The values leave out spin–orbit coupling.", "The remaining notes are on the crystal's structure and ground state.", "r²SCAN+U can choose the wrong magnetic order, or give one to a crystal that really has none.", "With a U, an order of the d orbitals can distort a crystal far more than it really does."], "caution": "Some of these results are doubtful; see the notes after them.", "structure": {"cell": {"a": 7.866}, "sites": [["Na", "2a", 0, 0, 0], ["Co", "6b", 0, 0.5, 0.5], ["Ac", "8c", 0.25, 0.25, 0.25], ["O", "12d", 0.2705, 0, 0], ["O", "12e", 0.2467, 0, 0.5]], "relaxed_in": "r²SCAN+U (U = 2.3 eV on Co)", "starting_structure": "a calculated one from the Alexandria database"}, "values": {"sites": {"Na": {"Vzz_1e21_V_per_m2": 0.0}, "Co": {"Vzz_1e21_V_per_m2": -14.6, "asymmetry": 0.79, "Vzz_axis": "along ⟨100⟩ (towards a neighbouring O)", "isotope": "59Co", "quadrupole_coupling_size_MHz": 148, "highest_NQR_line_MHz": 29.6}, "Ac": {"Vzz_1e21_V_per_m2": 3.46, "asymmetry": 0.0}, "O1": {"Vzz_1e21_V_per_m2": 6.25, "asymmetry": 0.45, "isotope": "17O", "quadrupole_coupling_size_MHz": 3.87, "highest_NQR_line_MHz": 1.12}, "O2": {"Vzz_1e21_V_per_m2": 13.9, "asymmetry": 0.06, "isotope": "17O", "quadrupole_coupling_size_MHz": 8.61, "highest_NQR_line_MHz": 2.58}}}, "ground_state": {"method": "r²SCAN+U", "program": "dft", "energy_above_hull_meV_per_atom": 22, "magnetic_order": "ferromagnetic"}, "notes_on_the_results": {"notes": ["By Löwdin's projections, Co's d orbitals hold 7.11 electrons, and dxy + dx²−y² − (dxz + dyz)/2 − dz² is −0.68, with z along the axis of Vzz. These counts move charge from anions to cations, so they compare only between sites with like neighbours, and to about 0.03 electron. A positive imbalance makes Vzz more positive, but uneven p orbitals, which aren't counted, often outweigh it.", "At Ac, O1 and O2, a coarser mesh of k-points may change the gradient by up to a quarter, or by 0.04 × 10²¹ V/m² where it is small.", "The remaining notes are on the crystal's structure and ground state.", "The crystal's structure is within 0.1 Å of space group Im-3m.", "The crystal's relaxation began in space group Im-3m with 20 atoms in the primitive cell, and didn't keep that symmetry.", "The electrons with a U may settle in several states, and this is the lowest that a search found in this cell.", "The crystal comes out as a metal with its U, which suits insulators: a U favours moments, and an order of charges or orbitals that would open a gap can be missed."]}, "run_times": {"this_property": ["r²SCAN+U single point with electric field gradients, 2 runs (20 atoms, spin-polarised): 26 s (8×8×8 k-mesh) and 90 s (864 k-points) on 16 vCPUs (Intel Xeon).", "r²SCAN+U single point (20 atoms, 8×8×8 k-mesh, spin-polarised): 54 s on 16 vCPUs (Intel Xeon).", "Together these used 45 vCPU-minutes."]}}